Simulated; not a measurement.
{"formula": "C9H10AgNO2", "space_group": "P2_1", "property": "refractive index and optical absorption", "method": {"name": "r²SCAN+rVV10 by independent particles, moved to HSE06's gap, without excitons, local fields, phonons or spin–orbit coupling", "program": "dft", "known_error": "In our tests on 54 crystals with direct gaps over 1.2 eV, it missed the refractive index measured below the gap by 3% on average, while Abbe numbers were about a quarter too high, and absorption near the edge was often only half the measured."}, "notes": ["Local fields would lower the index and the absorption most for light polarised perpendicular to its chains.", "The remaining notes are on the crystal's structure and ground state.", "r²SCAN+rVV10 puts Cu's and Ag's filled d levels too high, so such a compound's gap is typically 0.6 to 1.1 eV too narrow, and can close."], "values": {"refractive_index_at_long_wavelengths": 1.77, "electronic_permittivity": 3.14, "refractive_index_at_589_nm": 1.81, "refractive_index_at_589_nm_by_polarisation": {"at 18° from c": 1.76, "along b": 1.78, "at 34° from a": 1.89}, "birefringence_at_long_wavelengths": 0.122, "birefringence_at_589_nm": 0.136, "abbe_number": 30, "onset_of_direct_absorption_at_1_per_μm_eV": 4.91, "onset_above_band_gap_eV": 0.11, "onset_of_direct_absorption_at_10_per_μm_eV": 5.17, "direct_absorption_at_589_nm_per_μm": 0, "efficiency_of_an_ideal_solar_cell_0.5_μm_thick_by_direct_absorption_percent": 0.0}, "structure": {"cell": {"a": 7.23, "b": 6.264, "c": 9.706, "beta": 105.96}, "sites": [["Ag", "2a", 0.077, -0.0081, 0.1127], ["C", "2a", 0.0435, 0.4342, 0.2689], ["C", "2a", 0.0524, 0.1348, 0.4257], ["C", "2a", 0.0513, 0.7644, 0.6862], ["C", "2a", 0.2365, 0.4768, 0.3367], ["C", "2a", 0.2433, 0.1797, 0.4954], ["C", "2a", 0.2636, 0.7285, 0.7482], ["C", "2a", 0.3161, 0.5214, 0.8346], ["C", "2a", 0.3358, 0.3512, 0.4516], ["C", "2a", 0.465, 0.0141, 0.112], ["O", "2a", 0.385, 0.1076, -0.0022], ["O", "2a", 0.3766, 0.921, 0.1919], ["N", "2a", 0.2292, 0.516, 0.9552], ["H", "2a", 0.02, 0.5033, 0.5386], ["H", "2a", 0.0374, 0.0371, 0.8171], ["H", "2a", 0.2821, 0.64, 1.0228], ["H", "2a", 0.2771, 0.3786, 1.0104], ["H", "2a", 0.2647, 0.3827, 0.7667], ["H", "2a", 0.3072, 0.6115, 0.3021], ["H", "2a", 0.3191, 0.0842, 0.5866], ["H", "2a", 0.3267, 0.8629, 0.8172], ["H", "2a", 0.3325, 0.7201, 0.661], ["H", "2a", 0.4829, 0.3884, 0.5098]], "relaxed_in": "r²SCAN+rVV10", "starting_structure": "a measured one from the Crystallography Open Database"}, "ground_state": {"method": "r²SCAN+rVV10", "program": "dft", "energy_above_hull_meV_per_atom": 170, "magnetic_order": "none"}, "notes_on_the_results": {"notes": ["Every transition is moved up by 1.05 eV, which makes the least direct gap 4.86 eV, as in HSE06. The band gap in HSE06 is 4.80 eV, and without phonons nothing is absorbed between the two.", "The transition across r²SCAN+rVV10's least direct gap, at Γ, is weak: its Kane energy 2|p|²/m is 0.11 eV, as a mean over polarisations. The first transition at that point whose mean Kane energy is 1 eV or more lies 1.06 eV higher.", "Some polarisation reaches 1 per μm at 4.86 eV, and at 5.09 eV all of them do, a spread of 0.23 eV. The first polarisation lies at 5° from c and the last along b, 90° apart.", "Up to 12 eV, the mean ε₂, smoothed, has peaks of 0.93 at 5.3 eV, 7.1 at 6.2 eV, 2.4 at 7.7 eV and 2.0 at 8.7 eV.", "The onsets share the error of HSE06's gap. In our tests on crystals other than halides to which it gave 4 to 6 eV, HSE06 missed 14 measured band gaps by 0.4 eV on average, nearly always too narrow, and 28 edges of absorption by as much, either way.", "The remaining notes are on the crystal's structure and ground state.", "Its volume ends 6% smaller than in the measured structure from which it began. The calculation leaves out thermal and zero-point expansion."]}, "run_times": {"this_property": ["HSE06 single point with band energies (46 atoms, 12 k-points, bands at 7 k-points): 46 s on 16 vCPUs (AMD EPYC).", "r²SCAN+rVV10 single point with independent-particle optics, 2 runs (46 atoms, 36 k-points): 46 s (1 k-point for the optics, 68 empty bands) and 3.0 min (107 empty bands) on 16 vCPUs (AMD EPYC).", "Together these used 73 vCPU-minutes."]}}